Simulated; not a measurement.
{"formula": "Sn3GeTe4", "space_group": "R3m", "property": "Seebeck coefficient against doping and temperature", "of": {"carriers": "holes"}, "method": {"name": "Boltzmann equation at a constant relaxation time, on HSE06's bands with spin–orbit coupling, as our own script fitted them to its levels and r²SCAN's", "program": "The DFT code and BoltzTraP2 26.3.1", "known_error": "In our tests on five undoped semimetals at 300 K, it had the wrong sign in two, and missed the measured coefficients by 8 to 79 μV/K, while it gave another, Fe₂VAl, a false gap of about 1 eV. In later tests with the DFT code on ScAs and WSi₂, whose bands overlap by over 1 eV, it had the right signs, and missed their small coefficients by up to 7 μV/K. In our tests on 16 doped crystals with gaps under 1 eV in r²SCAN, it missed 66 measured coefficients by 20 μV/K in the median, and nine in ten by under 70."}, "notes": ["BoltzTraP2 interpolated the bands from 239 k-points that symmetry leaves distinct, and misses further points near the edges by about 9 meV.", "The undoped values hang on the gap, and the coefficient above all on the assumption that electrons and holes have the same relaxation time. At 300 K they hold only for a perfect crystal, since a real one's defects can outnumber so few carriers.", "Each mass is that of one parabolic band with as many holes and the same conductivity or Seebeck coefficient. Those are of the holes alone, and count the undoped crystal's own among them.", "The values without an axis are for grains of all orientations side by side.", "While one sign of carrier conducts, the coefficient depends on how the relaxation time changes with energy, and not on its length. The second set of values has scattering in proportion to the density of states, which in doped crystals missed measurements by more, nearly always falling short, and sometimes had the wrong sign.", "Doping only moves the Fermi level in the static crystal's bands, which is crude at 10²¹ per cm³. Phonon drag and polarons are left out, and whether the crystal can be so doped or so heated isn't calculated.", "The remaining notes are on the crystal's structure and ground state.", "The ground state's two gaps alone don't show whether spin–orbit coupling has inverted the bands.", "With spin–orbit coupling a gap in r²SCAN+rVV10 is usually too narrow, unless the bands are inverted, so it needn't be nearer the real one than the gap without."], "caution": "Some of these results are doubtful; see the notes after them.", "values": {"net_doping_per_cm3": [1e+18, 1e+19, 1e+20, 1e+21], "seebeck_coefficient_microvolt_per_K": {"300 K": [259, 104, 92, null], "600 K": [183, 225, 162, 62], "900 K": [121, 234, 215, 89]}, "seebeck_coefficient_with_scattering_by_density_of_states_microvolt_per_K": {"300 K": [199, 41, -31, null], "600 K": [141, 101, -5, 17], "900 K": [90, 109, 34, 23]}, "seebeck_coefficient_by_axis_microvolt_per_K": {"a": {"300 K": [261, 113, 111, null], "600 K": [182, 258, 185, 61], "900 K": [137, 262, 235, 88]}, "c": {"300 K": [257, 97, 59, null], "600 K": [185, 191, 118, 63], "900 K": [98, 192, 174, 92]}}, "conductivity_over_relaxation_time_1e18_per_ohm_m_s": {"300 K": [0.24, 2.3, 14, null], "600 K": [0.46, 1.9, 14, 100], "900 K": [1.6, 2.2, 13, 94]}, "conductivity_over_relaxation_time_by_axis_1e18_per_ohm_m_s": {"a": {"300 K": [0.16, 1.5, 13, null], "600 K": [0.35, 1.4, 13, 110], "900 K": [1.4, 2.0, 13, 100]}, "c": {"300 K": [0.4, 3.7, 15, null], "600 K": [0.68, 2.8, 14, 75], "900 K": [2.0, 2.7, 13, 72]}}, "undoped_seebeck_coefficient_microvolt_per_K": {"300 K": 70, "600 K": 90, "900 K": 101}, "undoped_seebeck_coefficient_with_scattering_by_density_of_states_microvolt_per_K": {"300 K": 73, "600 K": 102, "900 K": 85}, "undoped_seebeck_coefficient_by_axis_microvolt_per_K": {"a": {"300 K": 28, "600 K": 72, "900 K": 115}, "c": {"300 K": 107, "600 K": 109, "900 K": 81}}, "undoped_conductivity_over_relaxation_time_1e18_per_ohm_m_s": {"300 K": 0.025, "600 K": 0.39, "900 K": 1.6}, "undoped_conductivity_over_relaxation_time_by_axis_1e18_per_ohm_m_s": {"a": {"300 K": 0.017, "600 K": 0.3, "900 K": 1.4}, "c": {"300 K": 0.039, "600 K": 0.56, "900 K": 1.9}}, "undoped_carriers_of_each_sign_per_cm3": {"300 K": 6e+16, "600 K": 1.2e+18, "900 K": 6.6e+18}, "fermi_level_below_the_valence_band_top_eV": {"300 K": [-0.01, 0.1, 0.27, null], "600 K": [-0.06, 0.05, 0.23, 0.49], "900 K": [-0.06, -0.01, 0.18, 0.47]}, "conductivity_mass_in_electron_masses": {"300 K": [0.12, 0.12, 0.2, null], "600 K": [0.14, 0.15, 0.21, 0.28], "900 K": [0.19, 0.19, 0.22, 0.3]}, "seebeck_mass_in_electron_masses": {"300 K": [0.16, 0.18, 0.7, null], "600 K": [0.25, 0.29, 0.73, 1.1], "900 K": [0.5, 0.53, 0.8, 1.0]}, "highest_power_factor_over_relaxation_time_1e10_W_per_m_K2_s": {"300 K": 21, "600 K": 56, "900 K": 90}, "doping_at_that_power_factor_per_cm3": {"300 K": 3e+20, "600 K": 4e+20, "900 K": 4e+20}, "seebeck_coefficient_at_that_power_factor_microvolt_per_K": {"300 K": 75, "600 K": 113, "900 K": 136}, "with_a_coefficient_of_at_least_100_microvolt_per_K": {"highest_power_factor_over_relaxation_time_1e10_W_per_m_K2_s": {"300 K": 2.4}, "doping_at_that_power_factor_per_cm3": {"300 K": 1e+19}, "seebeck_coefficient_at_that_power_factor_microvolt_per_K": {"300 K": 104}}, "gap_of_these_bands_eV": 0.17}, "structure": {"cell": {"a": 8.819, "c": 11.111}, "sites": [["Sn", "9b", 0.1669, 0.8331, 0], ["Ge", "3a", 0, 0, 0.6442], ["Te", "3a", 0, 0, 0.1822], ["Te", "9b", 0.1613, 0.8387, 0.518]], "relaxed_in": "r²SCAN+rVV10", "starting_structure": "an ordered model of a disordered alloy, made by putting other elements into a structure from the Materials Project or the Crystallography Open Database and relaxing it with the learned potential PET-OMat"}, "ground_state": {"method": "r²SCAN+rVV10", "program": "dft", "energy_above_hull_meV_per_atom": 19, "magnetic_order": "none"}, "notes_on_the_results": {"notes": ["The bands are r²SCAN's, corrected by a fit to HSE06's own levels at 36 k-points. Near the edges the fit misses a point that is left out of it by about 5 meV, on average.", "The bands have a gap of 0.17 eV, against a gap of 0.10 eV in r²SCAN with spin–orbit coupling.", "Within 0.3 eV of their top, the valence bands have maxima at the zone-boundary point k = (0, 0, 1.5) (one valley), at the zone-boundary point k = (0, 0, 1.5) (one valley, 0.05 eV lower) and at a point near k = (0, 0.32, 0.83) (6 valleys, with one spin, 0.26 eV lower). Here k is in the reciprocal axes of the conventional cell. Valleys with a barrier of under 15 meV between them count as one. Where the coupling parts the spins, a valley that is named for a point may lie beside it.", "The undoped crystal's own electrons and holes change the coefficient by 10 μV/K or more up to 10¹⁸ per cm³ at 600 K and up to 10¹⁹ at 900 K, and the second set's often at heavier doping and lower temperature too. Those values hang on the gap, and on giving electrons and holes the same relaxation time.", "A null Seebeck coefficient at one doping is where the Fermi level would lie over 0.5 eV beyond the gap, which wasn't calculated.", "The highest power factor is sought among the dopings of 10¹⁷ to 10²¹ per cm³ that give the coefficient the carriers' own sign, and leave the Fermi level within 0.5 eV of the gap. At 300 K its coefficient is under 100 μV/K in size, so the carriers' own conduction of heat would leave a poor thermoelectric.", "The remaining notes are on the crystal's structure and ground state.", "In r²SCAN+rVV10, a gap as narrow as this crystal's is often half the real one, or less."]}, "run_times": {"this_property": ["r²SCAN single point, 2 runs (8 atoms): 5 s (50 k-points) and 26 s (175 k-points) on 4 vCPUs.", "r²SCAN single point with band energies, 2 runs (8 atoms, 108 k-points): 7 s (bands at 3 k-points) and 17 s (bands at 70 k-points) on 4 vCPUs (Intel Xeon).", "r²SCAN single point with band energies (8 atoms, 108 k-points, bands at 40 k-points): 6 s on 16 vCPUs (AMD EPYC).", "r²SCAN+SOC single point with band energies, 6 runs (8 atoms, 108 k-points): from 14 s (bands at 6 k-points) to 52 s (bands at 93 k-points) on 16 vCPUs, summing to 3.0 min.", "Gaussian-process model of a hybrid's correction to the bands, 3 runs: 2 s each on 4 vCPUs (AMD EPYC), summing to 6 s.", "HSE06+SOC single point with band energies, 3 runs (8 atoms, 3×3×3 k-mesh, light settings): from 2.0 min (bands at 9 k-points) to 3.7 min (bands at 12 k-points) on 16 vCPUs (AMD EPYC), summing to 8.7 min.", "BoltzTraP2, band interpolation and Boltzmann transport (8 atoms, 24 bands, 239 irreducible k-points): 18 s on 4 vCPUs (AMD EPYC).", "BoltzTraP2, band interpolation and search for valleys (8 atoms, 24 bands, 239 irreducible k-points): 14 s on 4 vCPUs (AMD EPYC).", "Together these used 3.2 vCPU-hours."]}}